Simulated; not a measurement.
{"property": "binding energies and charge levels of a defect pair", "host": "monoclinic HfO₂", "formula": "HfO2", "space_group": "P2_1/c", "defect": "Ba on a site of Hf next to an interstitial Li", "symbol": "Ba_Hf–Li_i", "method": "The defects' values and the gaps are calculated by DFT, and not measured. The main ones are the hybrid HSE06's, with PBE0's and r²SCAN's beside them where those were obtained. The program is the DFT code, a plane-wave PAW code, at 420 eV, with one mean-value k-point in each supercell. In every functional the cell is held at r²SCAN's lattice, and the host's sites and the distances between them are r²SCAN's. At each charge r²SCAN relaxed many starts in the small cell (sites, bonds made or broken, spins and random moves), and the best of those in the main cell. HSE06 then relaxed the best few at the charges that might be stable, with further starts where a carrier might settle on one atom. PBE0, whose gap is wider, relaxed HSE06's lowest states again. Charged cells have Kumagai and Oba's correction (Phys. Rev. B 89, 195205), by our own code, with the static permittivity. Band edges are the perfect crystal's in the same functional, a hybrid's from a coarse mesh plus r²SCAN's change to a fine one, and they aren't shifted to the measured gap. As a check of the size, r²SCAN's lowest structures were relaxed again in the large cell. There is no spin–orbit coupling, dispersion term or vibrational energy. Each run's spin is collinear and fixed. Open shells with no net spin were tried only on dangling bonds in a covalent crystal, or where some moments had turned over by themselves. Holes on separate anions were mostly tried only with parallel spins, so their net spin is undecided.", "known_error": "Against 60 measured levels of pairs, most of them in Si and none a deep one in an oxide, this method's HSE06 missed by 0.09 eV on average and by at most 0.42, so close levels or spins may be in the wrong order, and 14 of the 60 came out metastable or at or beyond a band's edge. Against 18 measured binding energies HSE06 missed by 0.21 eV on average and by at most 0.74, nearly always binding too strongly. Other functionals' values weren't checked against measurements. Levels in wide-gap oxides and nitrides are probably less sure, since they move with the share of exact exchange. The large cell moved about 95% of r²SCAN's levels and bindings by 0.09 eV or less, though it tends to move a layered host's further. Searching 61 defects again, with three times the random moves, found a lower state in HSE06 for 5 of them, by 0.2 to 0.5 eV, and at 7 of 183 stable charges.", "definitions": "The two parts are nearest neighbours of their kinds of site, and an interstitial lies beside its partner or on an atom beside it. A binding energy is the separate parts' energy less the pair's, so it's positive where they attract. At a fixed charge the parts share it in the cheapest way that their counted states allow, which may leave a hole (h⁺) or an electron (e⁻) to the crystal. At a given Fermi level each has its own stable charge, and electrons come and go at that level. A neutral defect is the lowest of its neutral state and its charged ones with their carriers given to the crystal, at the band's edge or self-trapped. Each charge has the lowest sites, shape and spin that were found for it, so a level may join states on unlike sites. Levels are thermodynamic. Stable charges, structures and unlabelled values are HSE06's. A level at or just beyond an edge is of a localised state, and may lie inside the real gap, above all where HSE06's is too narrow. Another functional's values are for the same charges, from its own valence band, and may lie outside its own gap. They're left out where no such state was obtained in it, or its lowest isn't counted. A state isn't counted if a carrier has over 30% of its weight spread on the far half of the atoms, so shallow, hydrogen-like levels are missing, and such a donor or acceptor shows as charged across the gap. Nor is one in which the host breaks down at an extreme charge, by joining its anions with more holes than the parts bring or by further atoms leaving their sites, though most that have a milder charge's shape do count, as do most pairs with v_O at +2. Such states weren't searched in full. A state's energy is its cell's less the perfect cell's, with its electrons exchanged at the valence band's top and no reservoir for its atoms. Its nearest atoms are in Å from its middle. An atom's moment is the spin in its share of the cell, which can be a neighbour's dangling bond's. A small v is a vacancy.", "notes_with_values_in_HSE06_unless_they_name_another_method": ["Some of these results are doubtful; see the notes after them."], "band_gap_eV": {"HSE06": 5.69, "PBE0": 6.45, "r2SCAN": 4.59}, "binding_energies": {"at_fixed_charge": [{"reaction": "Ba_Hf(0) + Li_i(+1) → Ba_Hf–Li_i(+1)", "binding_eV": {"HSE06": 0.35, "PBE0": 0.35, "r2SCAN": 0.34, "r2SCAN_in_the_large_cell": 0.37}}, {"reaction": "Ba_Hf(-2) + Li_i(+1) → Ba_Hf–Li_i(-1)", "binding_eV": {"HSE06": 0.72, "PBE0": 0.71, "r2SCAN": 0.68, "r2SCAN_in_the_large_cell": 0.67}}], "by_fermi_level_in_HSE06": [{"fermi_level": "the host's own trapped hole's", "reaction": "Ba_Hf(+1) + Li_i(+1) + e⁻ → Ba_Hf–Li_i(+1)", "binding_eV": {"HSE06": -0.26}}, {"fermi_level": "mid-gap", "reaction": "Ba_Hf(-2) + Li_i(+1) → Ba_Hf–Li_i(-1)", "binding_eV": {"HSE06": 0.72}}, {"fermi_level": "the conduction band's bottom", "reaction": "Ba_Hf(-2) + Li_i(-1) → Ba_Hf–Li_i(-1) + 2 e⁻", "binding_eV": {"HSE06": 0.18}}], "between_neutral_defects_in_HSE06": {"binding_eV": {"HSE06": 4.35}, "with_their_carriers_in_the_crystal": []}}, "stable_charges_in_HSE06": [1, -1], "charge_transition_levels": [{"transition": "(+1/-1)", "above_valence_band_eV": {"HSE06": 1.39, "PBE0": 1.77, "r2SCAN": 0.62, "r2SCAN_in_the_large_cell": 0.66}, "below_conduction_band_in_HSE06_eV": 4.3}], "levels_of_metastable_charges_between": [{"transition": "(+1/0)", "above_valence_band_eV": {"HSE06": 1.43, "PBE0": 1.82, "r2SCAN": 0.52, "r2SCAN_in_the_large_cell": 0.58}, "below_conduction_band_in_HSE06_eV": 4.25}, {"transition": "(0/-1)", "above_valence_band_eV": {"HSE06": 1.34, "PBE0": 1.72, "r2SCAN": 0.73, "r2SCAN_in_the_large_cell": 0.74}, "below_conduction_band_in_HSE06_eV": 4.35}], "levels_at_or_just_beyond_an_edge_in_HSE06": [{"transition": "(-1/-3)", "above_valence_band_eV": {"HSE06": 5.7, "PBE0": 6.09, "r2SCAN": 4.85, "r2SCAN_in_the_large_cell": 4.89}, "below_conduction_band_in_HSE06_eV": -0.01, "below_conduction_band_in_PBE0_eV": 0.35}], "parts_alone": {"Ba_Hf": {"stable_charges_in_HSE06": [1, 0, -2], "charge_transition_levels": [{"transition": "(+1/0)", "above_valence_band_eV": {"HSE06": 0.71, "r2SCAN": 0.14}, "below_conduction_band_in_HSE06_eV": 4.97}, {"transition": "(0/-2)", "above_valence_band_eV": {"HSE06": 1.57, "PBE0": 1.95, "r2SCAN": 0.79, "r2SCAN_in_the_large_cell": 0.81}, "below_conduction_band_in_HSE06_eV": 4.12}], "levels_of_metastable_charges_between": [{"transition": "(0/-1)", "above_valence_band_eV": {"HSE06": 1.62, "PBE0": 2.01, "r2SCAN": 0.71, "r2SCAN_in_the_large_cell": 0.7}, "below_conduction_band_in_HSE06_eV": 4.06}, {"transition": "(-1/-2)", "above_valence_band_eV": {"HSE06": 1.51, "PBE0": 1.89, "r2SCAN": 0.88, "r2SCAN_in_the_large_cell": 0.92}, "below_conduction_band_in_HSE06_eV": 4.18}]}, "Li_i": {"stable_charges_in_HSE06": [1, -1], "charge_transition_levels": [{"transition": "(+1/-1)", "above_valence_band_eV": {"HSE06": 5.42, "PBE0": 5.82, "r2SCAN": 4.61, "r2SCAN_in_the_large_cell": 4.6}, "below_conduction_band_in_HSE06_eV": 0.27}], "levels_of_metastable_charges_between": [{"transition": "(+1/0)", "above_valence_band_eV": {"HSE06": 5.43, "PBE0": 5.83, "r2SCAN": 4.58, "r2SCAN_in_the_large_cell": 4.58}, "below_conduction_band_in_HSE06_eV": 0.26}, {"transition": "(0/-1)", "above_valence_band_eV": {"HSE06": 5.41, "PBE0": 5.81, "r2SCAN": 4.65, "r2SCAN_in_the_large_cell": 4.63}, "below_conduction_band_in_HSE06_eV": 0.28}]}}, "states": [{"method": "HSE06", "charge": 1, "stable_for_fermi_levels_eV": [0.0, 1.39], "net_spin_μB": 0, "structure": "One O lies between the sites, with 1 O at 1.44 Å, 3 Hf at 2.08 to 2.81 Å and 1 Ba at 2.65 Å. One Li lies between the sites, with 4 O at 1.80 to 1.95 Å and 4 Hf at 2.48 to 2.80 Å. One Ba lies 0.67 Å from a 7-fold site of Hf, with 9 O at 2.34 to 3.31 Å. A 3-fold site of O is empty, 1.23 Å from the O, 4.41 Å from the Li and 1.44 Å from the Ba.", "energy_eV": {"HSE06": 9567.803}, "of_which_Kumagai_Oba_correction_eV": 0.098, "nearest_atoms": ["O 2.16 -0.75 0.62", "Li -3.09 0.87 -0.59", "Ba -0.13 0.30 -0.22", "O 3.46 -0.74 1.24", "O -4.07 -0.42 0.19", "O -4.52 2.10 -0.79", "O -1.89 1.73 -1.80", "O -2.34 1.81 0.93", "Hf 2.27 -2.27 -0.80", "Hf 1.79 0.35 2.40", "O 0.48 2.49 -0.79", "O -1.52 -0.99 -1.69", "Hf -2.81 3.33 -0.50", "O 0.11 1.30 2.10", "O -1.88 -1.04 1.15", "O 1.36 -1.19 -2.31", "O 2.82 1.79 0.95", "O 3.78 -0.88 -1.51", "O 0.61 -1.28 2.81", "O 2.94 -3.36 0.87", "Hf -2.44 0.22 -3.19", "O 0.41 -2.93 -0.76", "Hf -5.82 0.65 -0.06", "Hf -3.28 0.22 2.12", "O -3.77 -1.18 -2.38", "Hf 4.45 0.72 -0.12"], "next_state_found": {"method": "HSE06", "higher_by_eV": {"HSE06": 0.03}, "net_spin_μB": 0, "structure": "One O lies between the sites, with 1 O at 1.45 Å, 1 Li at 2.05 Å, 2 Hf at 2.10 to 2.17 Å and 1 Ba at 2.73 Å. One Li lies between the sites, with 4 O at 1.82 to 2.05 Å and 3 Hf at 2.68 to 2.72 Å. One Ba lies 0.56 Å from a 7-fold site of Hf, with 9 O at 2.34 to 3.31 Å. A 3-fold site of O is empty, 1.21 Å from the O, 2.46 Å from the Li and 1.53 Å from the Ba."}}, {"method": "HSE06", "charge": 0, "stable_for_fermi_levels_eV": null, "net_spin_μB": 1, "structure": "One Li lies between the sites, with 4 O at 1.82 to 1.97 Å and 3 Hf at 2.63 to 2.72 Å. One Ba lies 0.44 Å from a 7-fold site of Hf, with 8 O at 2.35 to 3.22 Å. Those two atoms are 3.71 Å apart. Its largest moments, in μB, are 0.59 on O and 0.36 on O.", "energy_eV": {"HSE06": 9569.235}, "of_which_Kumagai_Oba_correction_eV": 0}, {"method": "HSE06", "charge": -1, "stable_for_fermi_levels_eV": [1.39, 5.69], "net_spin_μB": 0, "structure": "One Li lies between the sites, with 5 O at 1.81 to 2.29 Å and 4 Hf at 2.61 to 2.77 Å. One Ba lies 0.30 Å from a 7-fold site of Hf, with 8 O at 2.35 to 3.29 Å. Those two atoms are 3.90 Å apart.", "energy_eV": {"HSE06": 9570.575}, "of_which_Kumagai_Oba_correction_eV": 0.066, "nearest_atoms": ["Li 0.89 -1.46 0.95", "Ba -0.89 1.46 -0.95", "O -0.31 -2.81 1.04", "O 0.13 -0.32 2.16", "O 0.89 0.06 -0.17", "O 2.43 -2.41 0.13", "O 1.99 -2.45 2.69", "O 0.08 3.50 -1.58", "O -1.95 -0.06 -2.47", "O -0.25 2.29 1.35", "O -2.37 -0.10 0.45", "O -2.33 2.80 -2.64", "Hf 1.90 -1.04 -1.42", "O -2.77 2.83 0.28", "Hf 1.37 -4.05 1.36", "Hf -1.64 -1.41 1.84", "O 0.12 -2.12 -1.63", "Hf 1.43 1.22 1.45", "O 3.21 0.13 0.44", "Hf 3.67 -1.36 1.78"], "next_state_found": {"method": "HSE06", "higher_by_eV": {"HSE06": 0.11}, "net_spin_μB": 0, "structure": "One Li lies between the sites, with 5 O at 1.82 to 2.13 Å and 2 Hf at 2.44 to 2.56 Å. One Ba lies on a 7-fold site of Hf, with 7 O at 2.34 to 2.64 Å. Those two atoms are 4.45 Å apart."}}, {"method": "HSE06", "charge": -2, "stable_for_fermi_levels_eV": null, "net_spin_μB": 1, "structure": "One Ba lies 0.34 Å from a 7-fold site of Hf, with 8 O at 2.34 to 3.34 Å. One Li lies between the sites, with 5 O at 1.80 to 2.21 Å and 4 Hf at 2.62 to 2.77 Å. Those two atoms are 3.97 Å apart. Its largest moments, in μB, are 0.24 on Hf.", "energy_eV": {"HSE06": 9576.301}, "of_which_Kumagai_Oba_correction_eV": 0.283}, {"method": "HSE06", "charge": -3, "stable_for_fermi_levels_eV": null, "net_spin_μB": 0, "structure": "One Ba lies 0.44 Å from a 7-fold site of Hf, with 8 O at 2.35 to 3.28 Å. One Li lies between the sites, with 5 O at 1.75 to 2.10 Å and 5 Hf at 2.57 to 2.79 Å. Those two atoms are 4.04 Å apart.", "energy_eV": {"HSE06": 9581.972}, "of_which_Kumagai_Oba_correction_eV": 0.655}, {"method": "HSE06", "charge": -4, "stable_for_fermi_levels_eV": null, "net_spin_μB": 1, "structure": "One Li lies between the sites, with 5 O at 1.78 to 2.09 Å and 5 Hf at 2.59 to 2.82 Å. One Ba lies 0.46 Å from a 7-fold site of Hf, with 9 O at 2.34 to 3.36 Å. Those two atoms are 4.09 Å apart. Its largest moments, in μB, are 0.29 on Hf.", "energy_eV": {"HSE06": 9588.041}, "of_which_Kumagai_Oba_correction_eV": 1.147}, {"method": "HSE06", "charge": -5, "stable_for_fermi_levels_eV": null, "net_spin_μB": 0, "structure": "One Ba lies 0.33 Å from a 7-fold site of Hf, with 7 O at 2.40 to 2.66 Å. One Li lies between the sites, with 3 O at 1.80 to 2.05 Å and 3 Hf at 2.50 to 2.68 Å. Those two atoms are 3.42 Å apart. Of the host's other atoms, these have drawn together: Hf–Hf from 3.46 to 2.90 Å and Hf–O from 3.57 to 2.48 Å.", "energy_eV": {"HSE06": 9594.563}, "of_which_Kumagai_Oba_correction_eV": 1.821}], "search": {"charges_tried": [-5, -4, -3, -2, -1, 0, 1, 2], "r2SCAN_relaxations_in_the_small_cell": 503, "r2SCAN_relaxations_in_the_main_cell": 63, "HSE06_relaxations": 46}, "host_crystal": {"lattice": "relaxed in r²SCAN", "primitive_cell_Å": ["5.1140 0.0000 -0.0063", "0.0000 5.1815 0.0000", "-0.8642 0.0000 5.2243"], "atoms_Å": ["Hf 0.8923 0.2168 1.5230", "Hf 3.3574 4.9648 3.6950", "Hf 3.7896 2.8075 1.0828", "Hf 0.4602 2.3740 4.1351", "O -0.1845 3.8465 2.7241", "O 4.4343 1.3350 2.4938", "O 4.0022 1.2557 5.1060", "O 0.2476 3.9258 0.1120", "O 1.6318 0.8613 3.4243", "O 2.6180 4.3202 1.7937", "O 2.1859 3.4521 4.4058", "O 2.0639 1.7294 0.8121"], "static_permittivity_in_r2SCAN_xx_yy_zz": [19.8, 18.3, 15.0], "supercells": {"small": {"atoms": 96, "nearest_image_Å": 10.6}, "main": {"atoms": 144, "nearest_image_Å": 12.4, "matrix": [[-1, 2, -1], [1, 2, 1], [2, -1, -1]], "k_point": [0.23, -0.23, -0.208]}, "large": {"atoms": 288, "nearest_image_Å": 15.9}}}, "notes_on_the_results": {"notes_with_values_in_HSE06_unless_they_name_another_method": ["Ba_Hf–Li_i(+1) has more of the host's atoms off their sites than at -1, so its further carriers may be held by the rearranged host as much as by the defect.", "Ba_Hf–Li_i(+2) has a state in which atoms of the host have joined or left their sites to take the further holes, which isn't counted. It would lie under the less positive charges for a Fermi level below 0.51 eV.", "Ba_Hf(+1) has more of the host's atoms off their sites than at -2, so its further carriers may be held by the rearranged host as much as by the defect.", "Ba_Hf(+1) wasn't searched in full, and its shape wasn't carried to further charges or to pairs, so a pair's binding against it may be too weak.", "Ba_Hf(0) has more of the host's atoms off their sites than at -2, so its further carriers may be held by the rearranged host as much as by the defect.", "Ba_Hf(+2) has a state in which atoms of the host have joined or left their sites to take the further holes, which isn't counted. It would lie under the less positive charges for a Fermi level below 0.75 eV.", "Li_i(-1) has more electrons than such parts usually hold, near the conduction band, so some may be the host's own.", "In HSE06 the host traps a hole by itself, 0.10 eV from the band's edge, so a further one that a defect holds no more than 0.05 eV deeper isn't counted."]}, "run_times": ["search of many r²SCAN relaxations, four at a time, in the small cell, 12 runs (96 to 97 atoms): 2,636 to 5,188 s each on 16 vCPUs (AMD EPYC).", "r²SCAN relaxation, in the main cell, 64 runs: 79 to 767 s each on 8 vCPUs (AMD EPYC, Intel Xeon).", "HSE06 band edges, in the primitive cell (12 atoms): 17 s on 32 vCPUs (AMD EPYC).", "r²SCAN band edges, in the primitive cell, 2 runs (12 atoms): 8 to 42 s each on 32 vCPUs (AMD EPYC).", "HSE06 relaxation, in the main cell, 47 runs: 7 to 44 s each on one H100.", "r²SCAN relaxation, in the large cell: 94 s on 32 vCPUs (AMD EPYC).", "r²SCAN relaxation, in the large cell, 6 runs: 8 to 16 s each on one H100.", "PBE0 relaxation, in the main cell, 7 runs: 6 to 14 s each on one H100.", "PBE0 band edges, in the primitive cell (12 atoms): 15 s on 32 vCPUs (AMD EPYC)."]}